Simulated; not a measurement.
{"formula": "Cs4SeS", "space_group": "P4/mmm", "property": "spin–orbit splittings at the band edges", "method": {"name": "r²SCAN with spin–orbit coupling", "program": "dft", "known_error": "In our tests on 11 semiconductors with no atom heavier than tellurium, r²SCAN's split-off energies were typically 5% under the measured ones (in Carrier and Wei, arXiv:cond-mat/0403409), while its gaps are usually too narrow, and its spin splittings have had only one test against measurement (Sakano et al., arXiv:1205.3005)."}, "notes": ["The bands, and so the gap, were made self-consistent with spin–orbit coupling, with no atom moved.", "The crystal has an inversion, which with time reversal keeps every level twofold, so no band's spins are split.", "The remaining notes are on the crystal's structure and ground state.", "The gap in r²SCAN+rVV10 is typically 20 to 30% too narrow, by our tests."], "values": {"r²SCAN_gap_without_the_coupling_eV": 2.27, "r²SCAN_gap_with_the_coupling_eV": 2.24, "valence_top_at": "M", "conduction_bottom_at": "Γ", "valence_spin_splitting_meV": 0, "valence_spin_splitting_coefficient_α_eV_Å": 0, "conduction_spin_splitting_meV": 0, "conduction_spin_splitting_coefficient_α_eV_Å": 0}, "structure": {"cell": {"a": 5.797, "c": 8.231}, "sites": [["Cs", "4i", 0, 0.5, 0.2573], ["Se", "1a", 0, 0, 0], ["S", "1d", 0.5, 0.5, 0.5]], "relaxed_in": "r²SCAN+rVV10", "starting_structure": "a calculated one from the Open Quantum Materials Database"}, "ground_state": {"method": "r²SCAN+rVV10", "program": "dft", "energy_above_hull_meV_per_atom": 18, "magnetic_order": "none"}, "notes_on_the_results": {"notes": ["Without the coupling, neither edge is a threefold level that lies clear of the other bands, so no split-off energy is given."]}, "run_times": {"this_property": ["r²SCAN single point, 2 runs (6 atoms): 3 s (36 k-points) and 6 s (150 k-points) on 4 vCPUs (AMD EPYC).", "r²SCAN single point with band energies, 2 runs (6 atoms, 36 k-points): 5 s (bands at 22 k-points) and 11 s (bands at 65 k-points) on 4 vCPUs.", "r²SCAN+SOC single point with band energies (6 atoms, 36 k-points, with a search for the band edges over many further k-points): 7 s on 16 vCPUs (Intel Xeon).", "Together these used 3.5 vCPU-minutes."]}}